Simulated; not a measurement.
{"formula": "AgInS2", "space_group": "I-42d", "property": "relaxed structure and ground state", "method": {"name": "PBE", "program": "dft", "in_general": "The crystal is relaxed with density functional theory in a plane-wave PAW code, using PBE, a GGA functional, with spin. DFT starts from a learned potential's guess (PET-MAD or PET-OMat) where that lies near the starting structure, and from the starting structure too where the guess goes far. A few collinear magnetic orders are tried wherever a moment survives, and the relaxation keeps the starting symmetry unless such an order lowers it. All this is at 0 K, for perfectly ordered crystals, without zero-point energy, spin–orbit coupling, a Hubbard U or long-range dispersion forces."}, "structure": {"cell": {"a": 5.925, "c": 11.503}, "sites": [["Ag", "4a", 0, 0, 0], ["In", "4b", 0, 0, 0.5], ["S", "8d", 0.2593, 0.25, 0.125]], "relaxed_in": "PBE", "starting_structure": "a measured one from the Crystallography Open Database", "before_relaxation": {"space_group": "I-42d", "cell": {"a": 5.876, "c": 11.198}, "sites": [["Ag", "4a", 0, 0, 0], ["In", "4b", 0, 0, 0.5], ["S", "8d", 0.2639, 0.25, 0.125]]}}, "values": {"volume_Å3_per_atom": 25.24, "density_g_per_cm3": 4.72, "formation_energy_eV_per_atom": -0.442, "band_gap_eV": 0.33, "least_direct_gap_eV": 0.33, "magnetic_order": "none"}, "measured": ["Measured at an unlisted temperature: a = 5.876 Å and c = 11.198 Å (Vaipolin et al., Crystal Research and Technology, 1988; COD 1509402). The relaxed volume is 4.4% larger. In the measured cell, the relaxed fractional coordinates put every atom within 0.03 Å of its measured place."], "notes_on_the_results": {"notes": ["Relaxed AgInS₂: space group I-42d, 8 atoms in the primitive cell, 25.24 Å³ per atom, 4.72 g/cm³", "Neighbours: Ag has 4 S at 2.57 Å [AgS₄ tetrahedron]. In has 4 S at 2.51 Å [InS₄ tetrahedron]. S has 2 In at 2.51 Å and 2 Ag at 2.57 Å.", "Formation energy: −0.442 eV per atom, from fcc Ag (space group Fm-3m), tetragonal In (space group I4/mmm) and orthorhombic S₈ (space group Fddd).", "Magnetism: no moments survive from a start with parallel spins.", "Band gap (PBE): 0.33 eV, direct, at Γ."]}, "run_times": {"this_calculation": ["PBE single point, 5 runs (8 atoms): from 3 s (75 k-points, light settings) to 15 s (75 k-points, spin-polarised) on 4 vCPUs, summing to 45 s.", "PBE relaxation (8 atoms, 5×5×5 k-mesh, 5 steps): 25 s on 4 vCPUs (Intel Xeon).", "PBE single point with band energies, 3 runs (8 atoms, 147 k-points): from 10 s (bands at 3 k-points) to 19 s (bands at 70 k-points) on 4 vCPUs (Intel Xeon), summing to 46 s.", "Together these used 7.7 vCPU-minutes."]}}